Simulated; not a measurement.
{"property": "binding energies and charge levels of a defect pair", "host": "orthorhombic Si₂N₂O", "formula": "Si2N2O", "space_group": "Cmc2_1", "defect": "B on a site of Si next to O on a site of N", "symbol": "B_Si–O_N", "method": "The defects' values and the gaps are calculated by DFT, and not measured. The main ones are the hybrid HSE06's, with PBE0's and r²SCAN's beside them where those were obtained. The program is the DFT code, a plane-wave PAW code, at 420 eV, with one mean-value k-point in each supercell. In every functional the cell is held at r²SCAN's lattice, and the host's sites and the distances between them are r²SCAN's. At each charge r²SCAN relaxed many starts in the small cell (sites, bonds made or broken, spins and random moves), and the best of those in the main cell. HSE06 then relaxed the best few at the charges that might be stable, with further starts where a carrier might settle on one atom. PBE0, whose gap is wider, relaxed HSE06's lowest states again. Charged cells have Kumagai and Oba's correction (Phys. Rev. B 89, 195205), by our own code, with the static permittivity. Band edges are the perfect crystal's in the same functional, a hybrid's from a coarse mesh plus r²SCAN's change to a fine one, and they aren't shifted to the measured gap. As a check of the size, r²SCAN's lowest structures were relaxed again in the large cell. There is no spin–orbit coupling, dispersion term or vibrational energy. Each run's spin is collinear and fixed. Open shells with no net spin were tried only on dangling bonds in a covalent crystal, or where some moments had turned over by themselves. Holes on separate anions were mostly tried only with parallel spins, so their net spin is undecided.", "known_error": "Against 60 measured levels of pairs, most of them in Si and none a deep one in an oxide, this method's HSE06 missed by 0.09 eV on average and by at most 0.42, so close levels or spins may be in the wrong order, and 14 of the 60 came out metastable or at or beyond a band's edge. Against 18 measured binding energies HSE06 missed by 0.21 eV on average and by at most 0.74, nearly always binding too strongly. Other functionals' values weren't checked against measurements. Levels in wide-gap oxides and nitrides are probably less sure, since they move with the share of exact exchange. The large cell moved about 95% of r²SCAN's levels and bindings by 0.09 eV or less, though it tends to move a layered host's further. Searching 61 defects again, with three times the random moves, found a lower state in HSE06 for 5 of them, by 0.2 to 0.5 eV, and at 7 of 183 stable charges.", "definitions": "The two parts are nearest neighbours of their kinds of site, and an interstitial lies beside its partner or on an atom beside it. A binding energy is the separate parts' energy less the pair's, so it's positive where they attract. At a fixed charge the parts share it in the cheapest way that their counted states allow, which may leave a hole (h⁺) or an electron (e⁻) to the crystal. At a given Fermi level each has its own stable charge, and electrons come and go at that level. A neutral defect is the lowest of its neutral state and its charged ones with their carriers given to the crystal, at the band's edge or self-trapped. Each charge has the lowest sites, shape and spin that were found for it, so a level may join states on unlike sites. Levels are thermodynamic. Stable charges, structures and unlabelled values are HSE06's. A level at or just beyond an edge is of a localised state, and may lie inside the real gap, above all where HSE06's is too narrow. Another functional's values are for the same charges, from its own valence band, and may lie outside its own gap. They're left out where no such state was obtained in it, or its lowest isn't counted. A state isn't counted if a carrier has over 30% of its weight spread on the far half of the atoms, so shallow, hydrogen-like levels are missing, and such a donor or acceptor shows as charged across the gap. Nor is one in which the host breaks down at an extreme charge, by joining its anions with more holes than the parts bring or by further atoms leaving their sites, though most that have a milder charge's shape do count, as do most pairs with v_O at +2. Such states weren't searched in full. A state's energy is its cell's less the perfect cell's, with its electrons exchanged at the valence band's top and no reservoir for its atoms. Its nearest atoms are in Å from its middle. An atom's moment is the spin in its share of the cell, which can be a neighbour's dangling bond's. A small v is a vacancy.", "notes_with_values_in_HSE06_unless_they_name_another_method": ["Some of these results are doubtful; see the notes after them."], "band_gap_eV": {"HSE06": 6.61, "PBE0": 7.36, "r2SCAN": 5.61}, "binding_energies": {"at_fixed_charge": [{"reaction": "B_Si(0) + O_N(+1) → B_Si–O_N(+1)", "binding_eV": {"HSE06": 0.95, "PBE0": 0.95}}, {"reaction": "B_Si(-1) + O_N(+1) → B_Si–O_N(0)", "binding_eV": {"HSE06": 2.01, "PBE0": 2.01, "r2SCAN": 2.02, "r2SCAN_in_the_large_cell": 2.03}}, {"reaction": "B_Si(-1) + O_N(-1) → B_Si–O_N(-2)", "binding_eV": {"HSE06": -0.32, "PBE0": -0.32, "r2SCAN": -0.37, "r2SCAN_in_the_large_cell": -0.41}}], "by_fermi_level_in_HSE06": [{"fermi_level": "the valence band's top", "reaction": "B_Si(+1) + O_N(+1) + e⁻ → B_Si–O_N(+1)", "binding_eV": {"HSE06": 0.68}}, {"fermi_level": "mid-gap", "reaction": "B_Si(-1) + O_N(+1) → B_Si–O_N(0)", "binding_eV": {"HSE06": 2.01}}, {"fermi_level": "the conduction band's bottom", "reaction": "B_Si(-1) + O_N(-3) → B_Si–O_N(-2) + 2 e⁻", "binding_eV": {"HSE06": -1.14}}], "between_neutral_defects_in_HSE06": {"binding_eV": {"HSE06": 5.59}, "with_their_carriers_in_the_crystal": []}, "further_apart_in_r2SCAN": {"charge": 0, "about": "Some pairings beyond nearest neighbours, on the nearest pair's kinds of site, each relaxed once at its spin, with no search. A negative energy means that it's bound more strongly.", "pairings": [{"sites_apart_Å": 3.21, "energy_above_the_nearest_pair_eV": {"r2SCAN": 1.24}}, {"sites_apart_Å": 3.23, "energy_above_the_nearest_pair_eV": {"r2SCAN": 1.23}}, {"sites_apart_Å": 3.47, "energy_above_the_nearest_pair_eV": {"r2SCAN": 1.26}}, {"sites_apart_Å": 3.89, "energy_above_the_nearest_pair_eV": {"r2SCAN": 1.39}}, {"sites_apart_Å": 3.9, "energy_above_the_nearest_pair_eV": {"r2SCAN": 1.34}}]}}, "stable_charges_in_HSE06": [1, 0, -2], "charge_transition_levels": [{"transition": "(+1/0)", "above_valence_band_eV": {"HSE06": 0.02, "PBE0": 0.41}, "below_conduction_band_in_HSE06_eV": 6.58}, {"transition": "(0/-2)", "above_valence_band_eV": {"HSE06": 5.72, "PBE0": 6.11, "r2SCAN": 5.07, "r2SCAN_in_the_large_cell": 5.09}, "below_conduction_band_in_HSE06_eV": 0.89}], "levels_of_metastable_charges_between": [{"transition": "(0/-1)", "above_valence_band_eV": {"HSE06": 6.21, "r2SCAN": 5.47}, "below_conduction_band_in_HSE06_eV": 0.4}, {"transition": "(-1/-2)", "above_valence_band_eV": {"HSE06": 5.23, "r2SCAN": 4.68}, "below_conduction_band_in_HSE06_eV": 1.38}], "parts_alone": {"B_Si": {"stable_charges_in_HSE06": [1, 0, -1], "charge_transition_levels": [{"transition": "(+1/0)", "above_valence_band_eV": {"HSE06": 0.27, "PBE0": 0.65, "r2SCAN": -0.18, "r2SCAN_in_the_large_cell": -0.19}, "below_conduction_band_in_HSE06_eV": 6.33}, {"transition": "(0/-1)", "above_valence_band_eV": {"HSE06": 1.09, "PBE0": 1.47, "r2SCAN": 0.6, "r2SCAN_in_the_large_cell": 0.6}, "below_conduction_band_in_HSE06_eV": 5.52}]}, "O_N": {"stable_charges_in_HSE06": [1, -1, -3], "charge_transition_levels": [{"transition": "(+1/-1)", "above_valence_band_eV": {"HSE06": 4.56, "PBE0": 4.95, "r2SCAN": 3.88, "r2SCAN_in_the_large_cell": 3.87}, "below_conduction_band_in_HSE06_eV": 2.05}, {"transition": "(-1/-3)", "above_valence_band_eV": {"HSE06": 6.2, "PBE0": 6.59, "r2SCAN": 5.52, "r2SCAN_in_the_large_cell": 5.56}, "below_conduction_band_in_HSE06_eV": 0.41}], "levels_of_metastable_charges_between": [{"transition": "(+1/0)", "above_valence_band_eV": {"HSE06": 4.67, "PBE0": 5.06, "r2SCAN": 3.91, "r2SCAN_in_the_large_cell": 3.9}, "below_conduction_band_in_HSE06_eV": 1.94}, {"transition": "(0/-1)", "above_valence_band_eV": {"HSE06": 4.44, "PBE0": 4.84, "r2SCAN": 3.85, "r2SCAN_in_the_large_cell": 3.84}, "below_conduction_band_in_HSE06_eV": 2.17}, {"transition": "(-1/-2)", "above_valence_band_eV": {"HSE06": 6.38, "PBE0": 6.78, "r2SCAN": 5.7, "r2SCAN_in_the_large_cell": 5.75}, "below_conduction_band_in_HSE06_eV": 0.22}, {"transition": "(-2/-3)", "above_valence_band_eV": {"HSE06": 6.01, "PBE0": 6.4, "r2SCAN": 5.34, "r2SCAN_in_the_large_cell": 5.36}, "below_conduction_band_in_HSE06_eV": 0.6}]}}, "states": [{"method": "HSE06", "charge": 1, "stable_for_fermi_levels_eV": [0.0, 0.02], "net_spin_μB": 1, "structure": "One O lies on a 3-fold site of N, with 2 Si at 1.64 to 1.65 Å. One B lies 0.53 Å from a 4-fold site of Si, with 1 O at 1.35 Å and 2 N at 1.44 to 1.55 Å. Those two atoms are 2.43 Å apart. Its largest moments, in μB, are 0.79 on N.", "energy_eV": {"HSE06": 298.131}, "of_which_Kumagai_Oba_correction_eV": 0.198, "nearest_atoms": ["O -0.64 0.91 0.50", "B 0.64 -0.91 -0.50", "O 1.82 -0.29 -0.26", "N 0.05 -1.94 0.31", "N 0.03 -0.72 -1.91", "Si -0.94 0.67 2.09", "Si -0.93 2.32 -0.30"], "next_state_found": {"method": "HSE06", "higher_by_eV": {"HSE06": 0.26}, "net_spin_μB": 1, "structure": "One O lies on a 3-fold site of N, with 2 Si at 1.65 to 1.66 Å. One B lies 0.42 Å from a 4-fold site of Si, with 1 O at 1.34 Å and 2 N at 1.46 to 1.55 Å. Those two atoms are 2.30 Å apart. Its largest moments, in μB, are 0.71 on N and 0.13 on N."}}, {"method": "HSE06", "charge": 0, "stable_for_fermi_levels_eV": [0.02, 5.72], "net_spin_μB": 0, "structure": "One O lies on a 3-fold site of N, with 2 Si at 1.64 to 1.65 Å. One B lies 0.53 Å from a 4-fold site of Si, with 1 O at 1.38 Å and 2 N at 1.47 to 1.50 Å. Those two atoms are 2.46 Å apart.", "energy_eV": {"HSE06": 298.153}, "of_which_Kumagai_Oba_correction_eV": 0, "nearest_atoms": ["O -0.64 0.90 0.53", "B 0.64 -0.90 -0.53", "O 1.83 -0.31 -0.16", "N 0.06 -1.95 0.33", "N 0.09 -0.71 -1.91", "Si -0.93 0.66 2.12", "Si -0.93 2.31 -0.29"], "next_state_found": {"method": "HSE06", "higher_by_eV": {"HSE06": 0.08}, "net_spin_μB": 0, "structure": "One B lies 0.48 Å from a 4-fold site of Si, with 1 O at 1.37 Å and 2 N at 1.49 to 1.50 Å. One O lies on a 3-fold site of N, with 2 Si at 1.64 Å. Those two atoms are 2.41 Å apart."}}, {"method": "HSE06", "charge": -1, "stable_for_fermi_levels_eV": null, "net_spin_μB": 1, "structure": "One O lies on a 3-fold site of N, with 2 Si at 1.62 to 1.63 Å. One B lies 0.83 Å from a 4-fold site of Si, with 1 O at 1.44 Å, 2 N at 1.54 Å and 1 Si at 2.27 Å. Those two atoms are 2.80 Å apart. Its largest moments, in μB, are 0.49 on B and 0.12 on Si.", "energy_eV": {"HSE06": 304.361}, "of_which_Kumagai_Oba_correction_eV": 0.32}, {"method": "HSE06", "charge": -2, "stable_for_fermi_levels_eV": [5.72, 6.61], "net_spin_μB": 0, "structure": "One B lies on a 4-fold site of Si, with 2 O at 1.42 to 1.47 Å and 2 N at 1.57 to 1.59 Å. One O lies 0.62 Å from a 3-fold site of N, with 1 B at 1.42 Å and 1 Si at 1.66 Å. Those two atoms are 1.42 Å apart. Of the host's other atoms, these have drawn together: Si–Si from 2.94 to 2.40 Å.", "energy_eV": {"HSE06": 309.591}, "of_which_Kumagai_Oba_correction_eV": 1.125, "nearest_atoms": ["B 0.42 -0.47 -0.32", "O -0.42 0.47 0.32", "O 1.81 -0.05 -0.11", "N 0.13 -1.85 0.37", "N 0.01 -0.44 -1.86", "Si -0.99 1.06 1.77", "Si -1.18 2.63 -0.03"], "next_state_found": {"method": "HSE06", "higher_by_eV": {"HSE06": 0.13}, "net_spin_μB": 0, "structure": "One Si lies between the sites, with 1 O at 1.69 Å and 2 N at 1.87 to 1.89 Å. One B lies on a 4-fold site of Si, with 2 O at 1.47 to 1.48 Å and 2 N at 1.59 to 1.60 Å. One O lies 0.35 Å from a 3-fold site of N, with 1 B at 1.47 Å and 1 Si at 1.60 Å. A 4-fold site of Si is empty, 1.27 Å from the Si, 3.12 Å from the B and 2.05 Å from the O."}}, {"method": "HSE06", "charge": -3, "stable_for_fermi_levels_eV": null, "net_spin_μB": 1, "structure": "One O lies between the sites, with 2 Si at 1.66 to 1.75 Å. One B lies on a 4-fold site of Si, with 2 O at 1.42 to 1.48 Å and 2 N at 1.59 to 1.61 Å. One O lies 0.44 Å from a 3-fold site of N, with 1 B at 1.42 Å and 1 Si at 1.64 Å. Of the host's other atoms, these have drawn together: Si–Si from 3.14 to 2.36 Å. Its largest moments, in μB, are 0.46 on Si.", "energy_eV": {"HSE06": 316.575}, "of_which_Kumagai_Oba_correction_eV": 2.398}], "search": {"charges_tried": [-4, -3, -2, -1, 0, 1, 2], "r2SCAN_relaxations_in_the_small_cell": 342, "r2SCAN_relaxations_in_the_main_cell": 49, "HSE06_relaxations": 31}, "host_crystal": {"lattice": "relaxed in r²SCAN", "primitive_cell_Å": ["0.0000 0.0000 4.8561", "4.4422 2.7507 0.0000", "-4.4422 2.7507 0.0000"], "atoms_Å": ["Si -2.8714 3.5795 4.8557", "Si 2.8714 1.9219 2.4276", "Si 2.8714 3.5795 4.8557", "Si -2.8714 1.9219 2.4276", "O 0.0000 1.1598 0.2482", "O 0.0000 4.3416 2.6763", "N -2.5025 3.4336 3.1812", "N 2.5025 2.0679 0.7531", "N 2.5025 3.4336 3.1812", "N -2.5025 2.0679 0.7531"], "static_permittivity_in_r2SCAN_xx_yy_zz": [5.3, 6.1, 6.4], "supercells": {"small": {"atoms": 80, "nearest_image_Å": 10.4}, "main": {"atoms": 160, "nearest_image_Å": 13.5, "matrix": [[-2, 2, 1], [-2, -2, -1], [0, -2, 1]], "k_point": [0.23, 0.27, -0.25]}, "large": {"atoms": 320, "nearest_image_Å": 17.2}}}, "notes_on_the_results": {"notes_with_values_in_HSE06_unless_they_name_another_method": ["O_N(-3) has more electrons than such parts usually hold, near the conduction band, so some may be the host's own."]}, "run_times": ["search of many r²SCAN relaxations, four at a time, in the small cell, 10 runs (80 atoms): 448 to 1,451 s each on 16 vCPUs (AMD EPYC).", "r²SCAN relaxation, in the main cell, 55 runs: 28 to 361 s each on 8 vCPUs (AMD EPYC, Intel Xeon).", "HSE06 band edges, in the primitive cell (10 atoms): 25 s on 32 vCPUs (AMD EPYC).", "r²SCAN band edges, in the primitive cell, 2 runs (10 atoms): 5 to 22 s each on 32 vCPUs (AMD EPYC).", "HSE06 relaxation, in the main cell, 32 runs: 5 to 21 s each on one H100.", "r²SCAN relaxation, in the large cell, 4 runs: 4 to 8 s each on one H100.", "PBE0 relaxation, in the main cell, 4 runs: 5 to 9 s each on one H100.", "PBE0 band edges, in the primitive cell (10 atoms): 18 s on 32 vCPUs (AMD EPYC)."]}